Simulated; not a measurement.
{"formula": "Ti4V2Mo5", "space_group": "P-1", "property": "relaxed structure and formation energy", "method": {"name": "r²SCAN", "program": "dft", "known_error": "On magnetic metals in our tests, it missed measured formation enthalpies by 0.08 eV per atom and volumes by 2% on average. Its competing phases and elements may have used any of our builds. Put on one zero, their energies agreed within 0.13 meV per atom in nine of ten, but about one magnetic run in fifty ended in another state."}, "notes": ["A learned potential took the relaxation's first steps, and DFT finished it. No distortion of lower symmetry was looked for, except any that an order of spins or orbitals brings, so the crystal may be unstable against one.", "The hull is built from a list of measured and predicted phases of these elements, in the same method. Most of those were relaxed by a learned potential and then loosely by DFT, which in a few left the potential's cell as it was.", "In our tests the cohesive energies of 22 transition metals missed by 0.4 eV per atom on average, and a compound carries its elements' errors in proportion.", "The states at the Fermi level are averaged over about 0.1 eV.", "A label such as Ti1 counts that element's sites, in the structure's order.", "The formation energy is relative to ω-Ti (lower in r²SCAN than its usual form), bcc V and bcc Mo.", "Our list of phases has no other structure of this formula, so none was compared."], "caution": "Some of these results are doubtful; see the notes after them.", "values": {"formation_energy_eV_per_atom": -0.058, "energy_above_hull_meV_per_atom": 58, "cohesive_energy_eV_per_atom": 5.17, "band_gap_eV": 0.0, "states_at_fermi_level_per_eV_per_atom": 1.0, "unenhanced_sommerfeld_coefficient_mJ_per_K2_per_mol_of_atoms": 2.36, "density_g_per_cm3": 7.55, "volume_Å3_per_atom": 15.47, "magnetic_order": "antiferromagnetic", "kind_of_order_is_decided_in_this_method": true, "net_moment_μB_per_formula_unit": 0.0, "dimensions_of_bonding": 3, "is_polar": false, "nearest_neighbours_Å": {"V–Mo": 2.58, "Ti–Mo": 2.59}, "neighbours": {"Ti1": "8 Mo at 2.59 to 3.19 Å, 2 V at 2.71 and 3.04 Å and 4 Ti (2 at 2.78, 1 at 2.82 and 1 at 3.13 Å)", "Ti2": "6 Mo at 2.60 to 3.10 Å, 4 V (2 at 2.72 to 2.78 and 2 at 3.17 to 3.18 Å) and 4 Ti (1 at 2.75, 2 at 2.78 and 1 at 3.21 Å)", "V": "6 Mo (3 at 2.58 to 2.71 and 3 at 3.13 to 3.18 Å), 6 Ti at 2.71 to 3.18 Å and 2 V at 2.78 Å", "Mo1": "4 Ti (2 at 2.66 and 2 at 3.09 Å), 4 V (2 at 2.67 and 2 at 3.13 Å) and 6 Mo (2 at 2.71, 2 at 2.78 and 2 at 3.15 Å)", "Mo2": "2 V at 2.58 and 3.18 Å, 6 Ti at 2.70 to 3.12 Å and 6 Mo (4 at 2.70 to 2.78 and 2 at 3.22 to 3.23 Å)", "Mo3": "6 Ti at 2.59 to 3.19 Å, 6 Mo (4 at 2.70 to 2.78 and 2 at 3.15 to 3.22 Å) and 2 V at 2.71 and 3.14 Å"}, "lowest_mixture_of_other_formulas": [{"formula": "Ti3Mo2", "space_group": "R-3m", "share_of_atoms": 0.492, "formation_energy_eV_per_atom": -0.101, "structure_is_by_analogy": true}, {"formula": "V3Mo2", "space_group": "R-3m", "share_of_atoms": 0.303, "formation_energy_eV_per_atom": -0.121, "structure_is_by_analogy": true}, {"formula": "TiMo2", "space_group": "I4/mmm", "share_of_atoms": 0.204, "formation_energy_eV_per_atom": -0.147, "structure_is_from": "OQMD"}], "energy_above_that_mixture_meV_per_atom": 58}, "structure": {"cell": {"a": 2.784, "b": 6.752, "c": 9.188, "alpha": 90.34, "beta": 85.32, "gamma": 81.39}, "sites": [["Ti", "2i", 0.1083, 0.1842, 0.5505], ["Ti", "2i", 0.1903, 0.3534, 0.091], ["V", "2i", 0.3773, 0.7253, 0.1834], ["Mo", "1a", 0, 0, 0], ["Mo", "2i", 0.2956, 0.5449, 0.6377], ["Mo", "2i", 0.4393, 0.911, 0.728]], "relaxed_in": "r²SCAN", "before_relaxation": {"source": "a calculated one from the Alexandria database", "space_group": "P-1", "cell": {"a": 2.782, "b": 6.79, "c": 9.22, "alpha": 89.99, "beta": 85.45, "gamma": 80.92}, "sites": [["Ti", "2i", 0.1086, 0.1837, 0.5508], ["Ti", "2i", 0.1871, 0.3565, 0.092], ["V", "2i", 0.3803, 0.7248, 0.1839], ["Mo", "1a", 0, 0, 0], ["Mo", "2i", 0.2938, 0.5439, 0.6384], ["Mo", "2i", 0.4405, 0.9123, 0.7284]]}}, "notes_on_the_results": {"notes": ["DFT often gives a metal weak moments that the real one lacks, so this one's may not be real."]}, "run_times": {"relaxation_and_ground_state": ["The learned potential PET-OMat, first guess at the structure, which DFT may not use (11 atoms): 7 s on 4 vCPUs (Intel Xeon).", "r²SCAN single point, 2 runs (11 atoms, 60 k-points, spin-polarised): 20 s each on 4 vCPUs (AMD EPYC).", "r²SCAN single point, 20 runs: from 7 s (11 atoms, 216 k-points, light settings) to 6.0 min (44 atoms, 54 k-points, spin-polarised, light settings) on 16 vCPUs, summing to 14 min.", "r²SCAN relaxation, 5 runs: from 19 s (11 atoms, 252 k-points, 7 steps) to 67 s (11 atoms, 252 k-points, spin-polarised, 8 steps) on 16 vCPUs (AMD EPYC), summing to 4.0 min.", "r²SCAN single point with band energies, 2 runs (22 atoms, 320 k-points, bands at 187 k-points, spin-polarised): 85 to 98 s each on 16 vCPUs (AMD EPYC).", "Together these used 5.6 vCPU-hours."]}}